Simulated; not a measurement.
{"formula": "WB2", "space_group": "P6_3/mmc", "property": "core-level shift in X-ray photoemission", "of": {"line": "W 4f", "reference": "tungsten, in space group 229"}, "method": {"name": "r²SCAN without spin–orbit coupling, with a core electron lifted to the Fermi level on one atom in a supercell of 108 atoms, and the valence electrons relaxed (ΔSCF). Our own script subtracts the reference crystal's result", "program": "VASP 6.6.1", "known_error": "In our tests on 43 lines of metals it missed the measured shifts by 0.3 eV on average, and Pd's and Pt's in intermetallics were about 0.6 too high."}, "notes": ["A positive shift is a higher binding energy than the reference's. The initial-state part is from the level's depth in the ground state, and the screening part is positive where the hole is screened less well than in the reference. Satellites, vibrations and surfaces are left out.", "The level's depth is from the crystal's own cell, and the screening part from two runs of the supercell with the same settings, with the hole and without. There the hole's atom is a species of its own, and the others may have softer PAW files.", "The reference was calculated at its measured structure.", "The remaining notes are on the crystal's structure and ground state.", "A real form can lie above another if it is made at high pressure or temperature. DFT can also misrank two forms, as r²SCAN puts rutile above anatase, and hcp Co above bcc."], "values": {"binding_energy_from_the_fermi_level_eV": 31.76, "binding_energy_shift_eV": 0.36, "initial_state_part_eV": 0.48, "screening_part_eV": -0.12, "counted_from": "the Fermi level", "reference_counted_from": "the Fermi level"}, "structure": {"cell": {"a": 3.01, "c": 13.97}, "sites": [["W", "4f", "1/3", "2/3", 0.6354], ["B", "2b", 0, 0, 0.25], ["B", "2c", "1/3", "2/3", 0.25], ["B", "4f", "1/3", "2/3", 0.0232]], "relaxed_in": "r²SCAN", "starting_structure": "a measured one from the Crystallography Open Database"}, "ground_state": {"method": "r²SCAN", "program": "our DFT code", "energy_above_hull_meV_per_atom": 34, "magnetic_order": "none"}, "notes_on_the_results": {"notes": ["The remaining notes are on the crystal's structure and ground state.", "The crystal lies 34 meV per atom above another structure of this formula, one from our own calculations in space group P6_3/mmc too but with its atoms arranged differently."]}, "run_times": {"this_property": ["VASP, r²SCAN ground state with its core levels, 2 runs: 26 s (1 atom, 24×24×24 k-mesh) and 52 s (12 atoms, 1,024 k-points) on 16 vCPUs.", "VASP, r²SCAN ΔSCF core-level binding energy from a ground state and a core-hole run, 2 runs: 5.2 min (27 atoms, 4×4×4 k-mesh) and 26 min (108 atoms, 48 k-points) on 16 vCPUs (Intel Xeon).", "Together these used 8.6 vCPU-hours.", "Its runs, timed or not, include those on its reference."]}}